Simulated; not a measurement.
{"title": "Co-reactant's ligand exchange, on α-cristobalite SiO₂(101) with 4.9 single silanols per nm²: first InMe₃ binds at O–H and loses Me as CH₄; and in this step HCOOH replaces the grafted group's Me with O₂CH, releasing CH₄", "sort": "co-reactant's ligand exchange", "process": "Steps of this sort occur in a co-reactant's half-cycle of atomic layer deposition. These molecules and this surface are one of many combinations that were calculated for comparison, and need not be a working process.", "equation": "O–InMe₂* + HCOOH → O–InMe(O₂CH)* + CH₄", "notation": "A star marks what is bound to the surface. The atoms before a grafted atom count the surface's hydrogens that its ligands have taken, and it may be bonded to more. Me is methyl.", "surface": "α-cristobalite SiO₂(101) with 4.9 single silanols per nm², carrying the product of O–H* + InMe₃ → O–InMe₂* + CH₄. Its In atom is bonded to one O and one OH of the face's own", "molecules": ["InMe₃, trimethylindium (TMIn)", "HCOOH, formic acid", "CH₄, methane"], "series": [{"series": "on α-cristobalite SiO₂(101) with 4.9 single silanols per nm²: first MMe₃ binds at O–H and loses Me as CH₄; and in this step HCOOH replaces the grafted group's Me with O₂CH, releasing CH₄", "what_changes": "the central atom M", "here": "In"}, {"series": "on α-cristobalite SiO₂(101) with 4.9 single silanols per nm²: first InMe₃ binds at O–H and loses Me as CH₄; and in this step HY replaces the grafted group's Me with Y, releasing CH₄", "what_changes": "the molecule HY", "here": "HCOOH"}], "method": {"slab": "The slab was cut from the bulk crystal, with two sheets of tetrahedra. Its lowest layers are held at the bulk's places, and their cut bonds are capped with H. Its top was annealed with the learned potential PET-MAD-S 1.6, and r²SCAN+rVV10 then chose among several forms. The cell has r²SCAN+rVV10's own lattice constants. For this record DFT relaxed all but the 40 held atoms of the slab's 120 (InSi₃₂C₂H₂₁O₆₄), in a periodic cell of 12.86 by 12.86 Å at 99° (1.63 nm²) that is 25 Å high. Any DFT that went into making the slab beforehand, as for its lattice constants, was done in our DFT code, another plane-wave PAW code.", "dft": "Plane-wave PAW DFT in VASP 6.6.1, with a cutoff of 500 eV, the Γ point alone, Gaussian smearing of 0.01 eV and a dipole correction. Each gas is one molecule in a box, at the same cutoff. The PAW datasets are VASP's C_GW_new, H_GW, In_d, O_GW_new and Si, whose projectors are applied in real space on slabs. Structures were converged on r²SCAN+rVV10's own forces, to 0.03 eV/Å unless a doubt says otherwise, by our optimiser, in which a learned potential only chooses the next point. Each energy is then a single point from a fresh start, with its total moment held at a whole number. Where a closed shell on a slab had orbitals that polarise easily, or a narrow gap, a start with opposed moments was tried too, and a triplet if that won, if the gap was narrow or, in r²SCAN+rVV10, if one atom had filled and empty levels close together. A molecule with a small gap was tried at other total moments. Other methods began from r²SCAN+rVV10's moments, and on a slab kept an open shell's total. The lowest state is given, and that search can miss a lower one. The values in HSE06-D3(BJ), rev-vdW-DF2 and RPBE are such single points on r²SCAN+rVV10's structures, and not those methods' own minima or saddles. RPBE has no dispersion term, so can put a state that dispersion binds, as it does a large adsorbed molecule, far too high. Short launches in RPBE start each run, seed its spins, and print the charges of r²SCAN+rVV10's orbitals, which they then hold still. Their energies and forces, of which VASP can warn, aren't used.", "search": "Paths were searched with the potential PET-MAD (PET-MAD-S 1.6, learned from r²SCAN without spin), with D3(BJ) added. From 4 choices of reacting atoms it relaxed 224 poses with the bonds half made, tried to climb from 32 of them to saddles, and drove the bonds from 20 other starts, and found 43 paths, repeats included. The choices were of these sorts: at the grafted In, with the molecule's hydrogen going straight to the Me; at the grafted In, with the acid's other oxygen binding. A second learned potential made 191 further searches for saddles and relaxed 200 poses of the adsorbed gas. The path that is given began as the second potential's proposal. 9 of the lowest paths were then tried in DFT. The record gives one that runs downhill from the gas if there is one, and otherwise the lowest, preferring those without side reactions. Each saddle has a negative curvature in DFT, and was followed down on both sides. A lower path, or another reaction altogether, may exist. Any barrier between the gas and the path's start wasn't searched for in DFT.", "clusters": "A value “on a cluster” is the slab's in HSE06-D3(BJ), plus the named method's less HSE06-D3(BJ)'s on C3H17InO5Si2, which is cut from each structure around the reacting atoms, with H on its 7 cut bonds. A gas is its own cluster. Those runs are PySCF's, all-electron and scalar-relativistic (X2C), with density fitting and no counterpoise correction. The functionals are in x2c-TZVPPall with added diffuse functions, and the VV10 and rVV10 terms are evaluated on densities that were converged without them. Whatever the cluster leaves out, such as most of a molecule's binding by dispersion, stays the hybrid's. As a test of the cut, the change from r²SCAN+rVV10 to HSE06-D3(BJ) in the barrier differs by 0.03 eV between cluster and slab, or 3% of that value. In six other cases, ωB97M-V's values on a cluster lay a mean 0.07 eV (6%) from its values on the whole slab in our DFT code, mostly binding more, and 0.19 eV (25%) for one adsorption.", "zero_point_terms": "They are harmonic, from the vibrations of 17 atoms at and around the reacting bonds, with all the others held. Each is for r²SCAN+rVV10's own states, and needn't suit a method whose value is between others. DFT's are from central differences of 0.03 Å, which soften the turning of an X–H, so that a free H₂'s or HF's reads up to about 200i cm⁻¹. "}, "known_errors": ["This sort of step missed our check against measurements. Against 4 measured apparent activation energies, of silanes with silica's OH and of water with Al–CH₃, with zero-point terms added, r²SCAN+rVV10 was off by 0.27 eV on average (31% of their mean size), and too low in 2. On the same structures the error was 0.26 eV (30%) in HSE06-D3(BJ), 0.28 eV (33%) in rev-vdW-DF2, 0.48 eV (56%) in RPBE. Of 5 differences over 0.3 eV between those cases, r²SCAN+rVV10 had the right sign in 3, and was off by 0.45 eV (55%) on average. One reference was measured in supercritical CO₂, and one is our slope through two measured rates. No barrier of a metal precursor, or on a nitride, was checked. As a rough test of energies, one molecule's ligand exchanges in r²SCAN+rVV10 released this share of a whole cycle's measured heat, which includes the film's condensation: 72% for Al₂O₃. These checks, and any counts of repeated searches, are from calculations in our DFT code, another code. On our DFT code's structures for 81 cases, VASP's barriers and energies differed from that code's by a mean 0.016 eV in r²SCAN+rVV10 (1.4% of their mean size), by 0.009 eV or less in HSE06-D3(BJ) and RPBE (under 1%), and by 0.031 eV in rev-vdW-DF2 (3%). In the 38 quickest of 64 cases that were repeated whole, r²SCAN+rVV10's values differed by a median 0.013 eV (1%). But three of those searches ended with another path or site, and had values up to fourfold, or 1.5 eV, apart.", "In 97 random steps of this kind, searched with one potential, a second search with twice the tries found a path more than 0.1 eV lower, or one with no barrier, in 16, where barriers averaged 0.9 eV. Three slower ones hadn't ended, and neither search can find a mechanism that wasn't among its routes.", "In our DFT code, a finer k-mesh moved barriers and reaction energies by under 0.01 eV on average (under 1%), and by 0.17 eV at most.", "Energies are electronic ones, extrapolated to no smearing, with no zero-point, thermal or entropy terms and no spin–orbit coupling. They hold for this slab and coverage, and the slab's size wasn't varied for this case."], "reacting_bonds": {"site_and_mechanism": "at the grafted In, with the molecule's hydrogen going straight to the Me", "bonds_to_form": ["H124–C113", "In112–O121"], "bonds_to_break": ["O121–H124", "In112–C113"]}, "outcome": "Two saddles were found on the path.", "values": [{"quantity": "barrier", "definition": "The energy of saddle 1 less that of the adsorbed complex. It's the path's largest rise from a minimum to a later saddle. The path itself starts 0.29 eV above the latter, and no barrier between those two was calculated.", "eV": {"r²SCAN+rVV10": 1.03, "HSE06-D3(BJ)": 1.06, "rev-vdW-DF2": 0.99, "RPBE": 0.89, "ωB97M-V on a cluster": 1.12}, "agreement": "The slab's 3 methods with dispersion span 0.07 eV, or 7% of r²SCAN+rVV10's value.", "zero_point_term_to_add_eV": {"r²SCAN+rVV10": -0.08}}, {"quantity": "saddle's energy from the gas", "definition": "The energy of saddle 1 less that of the reactants apart. It's negative where the saddle lies below the gas's level.", "eV": {"r²SCAN+rVV10": -0.05, "HSE06-D3(BJ)": 0.07, "rev-vdW-DF2": 0.06, "RPBE": 0.44, "ωB97M-V on a cluster": 0.15}, "agreement": "The slab's 3 methods with dispersion disagree on the sign, and span 0.12 eV. RPBE, without dispersion, has the opposite sign to r²SCAN+rVV10. ωB97M-V on a cluster has the opposite sign to r²SCAN+rVV10.", "zero_point_term_to_add_eV": {"r²SCAN+rVV10": -0.09}}, {"quantity": "reverse barrier", "definition": "The energy of saddle 1 less that of intermediate 2. It's the largest such rise on the way back from the path's end. In RPBE, another of the path's saddles or minima gives a larger value, which is the one given.", "eV": {"r²SCAN+rVV10": 1.72, "HSE06-D3(BJ)": 1.72, "rev-vdW-DF2": 1.67, "RPBE": 1.59, "ωB97M-V on a cluster": 1.81}, "agreement": "The slab's 3 methods with dispersion span 0.05 eV, or 3% of r²SCAN+rVV10's value.", "zero_point_term_to_add_eV": {"r²SCAN+rVV10": -0.1}}, {"quantity": "adsorption energy", "definition": "The energy of the adsorbed complex less that of the reactants apart. It's negative where the gas binds, before it reacts. Only places near the reacting sites were searched.", "eV": {"r²SCAN+rVV10": -1.09, "HSE06-D3(BJ)": -0.99, "rev-vdW-DF2": -0.93, "RPBE": -0.45, "ωB97M-V on a cluster": -0.97}, "agreement": "The slab's 3 methods with dispersion agree on the sign, and span 0.16 eV, or 15% of r²SCAN+rVV10's value. RPBE, without dispersion, has the same sign as r²SCAN+rVV10.", "zero_point_term_to_add_eV": {"r²SCAN+rVV10": -0.01}}, {"quantity": "reaction energy", "definition": "The energy of the products apart less that of the reactants apart. It's negative where the step releases energy. The surface after was relaxed from this path's end, and may not be in its lowest form.", "eV": {"r²SCAN+rVV10": -1.46, "HSE06-D3(BJ)": -1.3, "rev-vdW-DF2": -1.27, "RPBE": -1.24, "ωB97M-V on a cluster": -1.39}, "agreement": "The slab's 3 methods with dispersion agree on the sign, and span 0.19 eV, or 13% of r²SCAN+rVV10's value. RPBE, without dispersion, has the same sign as r²SCAN+rVV10.", "zero_point_term_to_add_eV": {"r²SCAN+rVV10": -0.03}}, {"quantity": "reaction energy before anything leaves", "definition": "The energy of the path's end less that of the reactants apart.", "eV": {"r²SCAN+rVV10": -1.61, "HSE06-D3(BJ)": -1.48, "rev-vdW-DF2": -1.42, "RPBE": -1.15, "ωB97M-V on a cluster": -1.55}, "agreement": "The slab's 3 methods with dispersion agree on the sign, and span 0.19 eV, or 12% of r²SCAN+rVV10's value. RPBE, without dispersion, has the same sign as r²SCAN+rVV10.", "zero_point_term_to_add_eV": {"r²SCAN+rVV10": -0.02}}, {"quantity": "desorption energy of what leaves", "definition": "The energy of the products apart less that of the path's end. It includes the surface's relaxation afterwards, and no barrier to it was searched for.", "eV": {"r²SCAN+rVV10": 0.15, "HSE06-D3(BJ)": 0.17, "rev-vdW-DF2": 0.15, "RPBE": -0.09, "ωB97M-V on a cluster": 0.16}, "agreement": "The slab's 3 methods with dispersion agree on the sign, and span 0.02 eV, or 13% of r²SCAN+rVV10's value. RPBE, without dispersion, has the opposite sign to r²SCAN+rVV10.", "zero_point_term_to_add_eV": {"r²SCAN+rVV10": -0.01}}], "rate_constants": {"about": "log₁₀ of rates in s⁻¹ over one saddle at one site, by harmonic transition-state theory. Each takes its method's energies, and r²SCAN+rVV10's quantum vibrations of the atoms that the zero-point terms cover, with those under 50 cm⁻¹ raised to that. The spread is that of the methods with dispersion. It isn't the whole error, since tunnelling, other paths, anharmonic motion and the other atoms' entropy are left out. None is given where a barrier is too low for the theory, or from a molecule that the method binds by under 3kT. They haven't been checked against measurements, and aren't rates of growth or etching.", "tables": [{"of": "From the gas over saddle 1. It's for a free site and an ideal gas at 1 Torr, and holds while adsorbed molecules mostly desorb again. None is given where they would mostly fill the site.", "rates": [{"celsius": 200, "log10_per_second": {"r²SCAN+rVV10": 2.3, "HSE06-D3(BJ)": 1.1, "rev-vdW-DF2": 1.1, "RPBE": -2.9, "ωB97M-V on a cluster": 0.2}, "spread_in_decades": 2.1}, {"celsius": 300, "log10_per_second": {"r²SCAN+rVV10": 2.2, "HSE06-D3(BJ)": 1.1, "rev-vdW-DF2": 1.2, "RPBE": -2.1, "ωB97M-V on a cluster": 0.4}, "spread_in_decades": 1.8}, {"celsius": 400, "log10_per_second": {"r²SCAN+rVV10": 2.1, "HSE06-D3(BJ)": 1.2, "rev-vdW-DF2": 1.2, "RPBE": -1.6, "ωB97M-V on a cluster": 0.6}, "spread_in_decades": 1.5}]}, {"of": "From the adsorbed complex over saddle 1. The molecule can desorb instead, so this doesn't rank gases by how readily they react.", "rates": [{"celsius": 100, "log10_per_second": {"r²SCAN+rVV10": -0.1, "HSE06-D3(BJ)": -0.4, "rev-vdW-DF2": 0.5, "RPBE": 1.9, "ωB97M-V on a cluster": -1.2}, "spread_in_decades": 1.7}, {"celsius": 200, "log10_per_second": {"r²SCAN+rVV10": 2.7, "HSE06-D3(BJ)": 2.4, "rev-vdW-DF2": 3.2, "RPBE": 4.3, "ωB97M-V on a cluster": 1.8}, "spread_in_decades": 1.4}, {"celsius": 300, "log10_per_second": {"r²SCAN+rVV10": 4.5, "HSE06-D3(BJ)": 4.3, "rev-vdW-DF2": 4.9, "RPBE": 5.8, "ωB97M-V on a cluster": 3.8}, "spread_in_decades": 1.1}, {"celsius": 400, "log10_per_second": {"r²SCAN+rVV10": 5.8, "HSE06-D3(BJ)": 5.6, "rev-vdW-DF2": 6.1, "RPBE": 6.9, "ωB97M-V on a cluster": 5.2}, "spread_in_decades": 0.9}]}, {"of": "Backwards from intermediate 2 over saddle 1. The molecule can desorb instead, so this doesn't rank gases by how readily they react. In RPBE another saddle or minimum gives a larger rise, so there the step is probably slower.", "rates": [{"celsius": 100, "log10_per_second": {"r²SCAN+rVV10": -10.4, "HSE06-D3(BJ)": -10.4, "rev-vdW-DF2": -9.6, "RPBE": null, "ωB97M-V on a cluster": -11.6}, "spread_in_decades": 2.0}, {"celsius": 200, "log10_per_second": {"r²SCAN+rVV10": -5.9, "HSE06-D3(BJ)": -5.9, "rev-vdW-DF2": -5.3, "RPBE": null, "ωB97M-V on a cluster": -6.8}, "spread_in_decades": 1.5}, {"celsius": 300, "log10_per_second": {"r²SCAN+rVV10": -2.9, "HSE06-D3(BJ)": -2.9, "rev-vdW-DF2": -2.4, "RPBE": null, "ωB97M-V on a cluster": -3.7}, "spread_in_decades": 1.3}, {"celsius": 400, "log10_per_second": {"r²SCAN+rVV10": -0.8, "HSE06-D3(BJ)": -0.8, "rev-vdW-DF2": -0.4, "RPBE": null, "ωB97M-V on a cluster": -1.4}, "spread_in_decades": 1.0}]}]}, "notes": ["Where two minima follow each other on the path, the saddle between them wasn't located. They can differ in conformation or in bonding.", "A separate search over sites and conformers found no product of this equation alone that lies more than 0.05 eV below this path's.", "HSE06-D3(BJ)'s exact exchange is on VASP's coarser grid (PRECFOCK = Fast). "], "states": {"about": "All of these are r²SCAN+rVV10's, unless a key names another method. An atom's number is its place in the cell, and a bonded neighbour is any atom within about 1.3 times the sum of the covalent radii, which at a saddle can be a mere contact. Energies count from the surface before the step, with any arriving gas far away. An imaginary wavenumber is from DFT's curvature along a direction that the optimiser's model gave, so its size is roughly a lower limit. Stiff vibrations are the harmonic ones above 1300 cm⁻¹, of the atoms around the reacting bonds alone. A slab's gap and edges are those of the whole thin slab at its k-points, surface states and underside included, so they aren't the material's own. Where a molecule has no bound empty level, its LUMO is a state of its box. The dipole is the whole cell's, and is positive where its positive end is on top. Bader's charges are from VASP's smooth valence density, in basins that critic2 found, and in tests lay up to 0.23 e from those of our DFT code (about 6% of Si's, and 10% of H's). ", "in_order": [{"state": "the surface before the step", "is": "a minimum", "lengths_Å": {"In112–C113": 2.14}, "bonded_neighbours_Å": {"In112": "O98 2.12, O104 2.44, C113 2.14, C117 2.14", "C113": "H116 1.09, H115 1.09, H114 1.09, In112 2.14"}, "bader_charges_e": {"In112": 1.4, "C113": -0.23}, "gap_eV": {"r²SCAN+rVV10": 5.19, "HSE06-D3(BJ)": 5.89}, "band_edges_from_the_vacuum_eV": {"r²SCAN+rVV10": {"highest_filled": -6.59, "lowest_empty": -1.4}, "HSE06-D3(BJ)": {"highest_filled": -7.14, "lowest_empty": -1.25}}, "dipole_e_Å": 0.17}, {"state": "the arriving gas", "is": "a molecule of CH₂O₂", "lengths_Å": {"O121–H124": 0.97}, "stiff_vibrations_per_cm": [1392, 1813, 3029, 3675], "bonded_neighbours_Å": {"O121": "H124 0.97, C122 1.34", "H124": "O121 0.97"}, "bader_charges_e": {"O121": -1.19, "H124": 0.64}, "homo_lumo_gap_eV": {"r²SCAN+rVV10": 6.05, "HSE06-D3(BJ)": 7.46}}, {"state": "the adsorbed complex", "is": "a minimum off the path, the lowest that was found with the gas whole, which may lie at another site", "energy_eV": -1.09, "lengths_Å": {"O121–H124": 1.08, "O123–In112": 2.4, "H124–O98": 1.4}, "bonded_neighbours_Å": {"O98": "Si74 1.60, In112 2.19", "In112": "C117 2.13, C113 2.15, O98 2.19, O123 2.40", "O121": "H124 1.08, C122 1.30", "O123": "C122 1.23, In112 2.40", "H124": "O121 1.08"}, "bader_charges_e": {"O98": -1.51, "In112": 1.47, "O121": -1.25, "O123": -1.23, "H124": 0.68, "sum over the atoms from the gas": -0.04}, "gap_eV": {"r²SCAN+rVV10": 5.09, "HSE06-D3(BJ)": 6.04}, "dipole_e_Å": 0.23, "other_bonds_since_the_reactants": "In112–O123 formed"}, {"state": "the path's start", "is": "a minimum", "energy_eV": -0.8, "lengths_Å": {"H124–C113": 3.45, "In112–O121": 4.06, "O121–H124": 1.02, "In112–C113": 2.14}, "other_bonds_since_the_reactants": "In112–O123 formed"}, {"state": "saddle 1", "is": "a saddle", "energy_eV": -0.05, "lengths_Å": {"H124–C113": 1.44, "In112–O121": 3.07, "O121–H124": 1.25, "In112–C113": 2.3}, "angles_deg": {"O121–H124–C113": 168, "In112–C113–H124": 71, "H124–O121–In112": 41, "C113–In112–O121": 57}, "imaginary_wavenumber_per_cm": 1145, "bonded_neighbours_Å": {"In112": "O98 2.04, O123 2.23, C117 2.12, C113 2.30", "C113": "H115 1.09, H116 1.10, H114 1.10, In112 2.30", "O121": "H124 1.25, C122 1.28", "H124": "O121 1.25"}, "bader_charges_e": {"In112": 1.55, "C113": -0.51, "O121": -1.21, "H124": 0.47}, "gap_eV": {"r²SCAN+rVV10": 5.41, "HSE06-D3(BJ)": 6.46}, "dipole_e_Å": 0.5, "other_bonds_since_the_reactants": "In112–O123 formed, and O104–In112 parted"}, {"state": "intermediate 1", "is": "a minimum", "energy_eV": -1.2, "lengths_Å": {"H124–C113": 1.09, "In112–O121": 3.59, "O121–H124": 4.2, "In112–C113": 3.01}, "other_bonds_since_the_reactants": "In112–O123 formed"}, {"state": "intermediate 2", "is": "a minimum", "energy_eV": -1.78, "lengths_Å": {"H124–C113": 1.09, "In112–O121": 3.38, "O121–H124": 6.08, "In112–C113": 5.09}, "bonded_neighbours_Å": {"In112": "O98 2.00, O123 2.20, O105 2.28, C117 2.12", "C113": "H114 1.09, H124 1.09, H116 1.09, H115 1.09", "O121": "C122 1.26", "H124": "C113 1.09"}, "bader_charges_e": {"In112": 1.68, "C113": 0.01, "O121": -1.25, "H124": -0.02}, "gap_eV": {"r²SCAN+rVV10": 5.66, "HSE06-D3(BJ)": 6.6}, "dipole_e_Å": 0.12, "other_bonds_since_the_reactants": "O105–In112 and In112–O123 formed, and O104–In112 parted"}, {"state": "saddle 2", "is": "a saddle", "energy_eV": -1.59, "lengths_Å": {"H124–C113": 1.09, "In112–O121": 2.63, "O121–H124": 6.59, "In112–C113": 5.24}, "angles_deg": {"O121–H124–C113": 57, "In112–C113–H124": 113, "H124–O121–In112": 60, "C113–In112–O121": 95}, "bonded_neighbours_Å": {"In112": "O98 1.99, O123 2.22, O105 2.42, C117 2.12", "C113": "H115 1.09, H114 1.09, H124 1.09, H116 1.09", "O121": "C122 1.26", "H124": "C113 1.09"}, "bader_charges_e": {"In112": 1.67, "C113": 0.03, "O121": -1.27, "H124": 0.02}, "gap_eV": {"r²SCAN+rVV10": 5.64, "HSE06-D3(BJ)": 6.56}, "dipole_e_Å": 0.13, "other_bonds_since_the_reactants": "O105–In112 and In112–O123 formed, and O104–In112 parted"}, {"state": "the path's end", "is": "a minimum", "energy_eV": -1.61, "lengths_Å": {"H124–C113": 1.09, "In112–O121": 2.34, "O121–H124": 6.63, "In112–C113": 5.38}, "bonded_neighbours_Å": {"In112": "O98 1.99, O123 2.29, O121 2.34, O105 2.45, C117 2.12, C122 2.65", "C113": "H114 1.09, H124 1.09, H116 1.09, H115 1.09", "O121": "C122 1.27, In112 2.34", "H124": "C113 1.09"}, "bader_charges_e": {"In112": 1.67, "C113": 0.06, "O121": -1.26, "H124": -0.01}, "gap_eV": {"r²SCAN+rVV10": 5.66, "HSE06-D3(BJ)": 6.57}, "dipole_e_Å": 0.14, "other_bonds_since_the_reactants": "O105–In112 and In112–O123 formed, and O104–In112 parted"}, {"state": "the surface after the step", "is": "a minimum", "lengths_Å": {"In112–O121": 2.34}, "bonded_neighbours_Å": {"In112": "O98 1.99, O123 2.29, O121 2.34, O105 2.45, C117 2.12, C122 2.65", "O121": "C122 1.27, In112 2.34"}, "bader_charges_e": {"In112": 1.67, "O121": -1.26}, "gap_eV": {"r²SCAN+rVV10": 5.68, "HSE06-D3(BJ)": 6.57}, "band_edges_from_the_vacuum_eV": {"r²SCAN+rVV10": {"highest_filled": -7.23, "lowest_empty": -1.55}, "HSE06-D3(BJ)": {"highest_filled": -7.91, "lowest_empty": -1.33}}, "dipole_e_Å": 0.15, "other_bonds_since_the_reactants": "O105–In112 and In112–O123 formed, and O104–In112 parted"}, {"state": "the leaving gas", "is": "a molecule of CH₄", "lengths_Å": {"H124–C113": 1.09}, "bonded_neighbours_Å": {"C113": "H115 1.09, H114 1.09, H124 1.09, H116 1.09", "H124": "C113 1.09"}, "bader_charges_e": {"C113": 0.03, "H124": -0.03}, "homo_lumo_gap_eV": {"r²SCAN+rVV10": 9.67, "HSE06-D3(BJ)": 10.15}}]}, "structures": {"about": "Positions in Å of the reacting groups and the atoms that hold them, with the vacuum along +z. The slab is periodic in its plane, so two bonded atoms may be printed a cell apart. The minima and saddles are r²SCAN+rVV10's.", "the path's start": "O98 1.37 11.68 13.71; O105 1.10 14.36 14.03; In112 2.54 11.47 15.52; C113 3.32 13.38 16.08; H114 4.17 13.26 16.74; H115 2.56 13.98 16.59; H116 3.64 13.92 15.18; C117 2.40 9.37 15.91; O121 -0.75 13.83 15.76; C122 -0.63 12.74 16.48; O123 0.34 12.02 16.55; H124 0.06 14.05 15.18; H125 -1.55 12.54 17.06", "saddle 1": "O98 1.28 11.53 13.69; O105 1.17 14.55 14.14; In112 1.61 10.83 15.58; C113 1.58 12.83 16.72; H114 2.62 12.96 16.40; H115 1.55 12.56 17.78; H116 1.19 13.85 16.62; C117 2.74 9.16 16.25; O121 -0.88 12.63 15.70; C122 -1.30 11.43 15.62; O123 -0.58 10.41 15.74; H124 0.31 12.63 16.07; H125 -2.37 11.29 15.42", "saddle 2": "O98 1.29 11.33 13.83; O105 1.18 14.73 14.19; In112 1.90 12.65 15.20; C113 3.67 17.55 15.72; H114 2.97 16.72 15.75; H115 4.52 17.29 15.08; H116 3.17 18.43 15.32; C117 3.52 13.61 16.17; O121 -0.63 13.27 15.52; C122 -0.55 12.39 16.42; O123 0.53 11.82 16.73; H124 4.04 17.76 16.72; H125 -1.46 12.09 16.97", "the path's end": "O98 1.26 11.32 13.83; O105 1.07 14.75 14.18; In112 1.67 12.64 15.26; C113 3.58 17.64 15.74; H114 2.93 16.77 15.71; H115 4.48 17.44 15.15; H116 3.06 18.50 15.33; C117 3.32 13.58 16.21; O121 -0.60 13.09 15.61; C122 -0.63 12.15 16.47; O123 0.39 11.52 16.80; H124 3.87 17.85 16.77; H125 -1.60 11.90 16.93"}, "run_times": ["search for the lowest product with the learned potential PET-MAD and D3(BJ), 2 runs (125 atoms): 471 to 481 s each on 16 vCPUs (Intel Xeon).", "first guesses at the step's saddles with the learned potential PET-MAD and D3(BJ), 2 runs (125 atoms): 348 to 473 s each on 16 vCPUs (AMD EPYC, Intel Xeon).", "relaxations with a learned potential, and not DFT, 3 runs (120 to 125 atoms): 27 to 83 s each on one shared H100.", "checks of the proposed structures with the learned potential PET-MAD and D3(BJ), 3 runs (125 atoms): 53 to 249 s each on 8 vCPUs (AMD EPYC, Intel Xeon).", "search for the step's paths with the learned potential PET-MAD and D3(BJ) (125 atoms): 4,886 s on 16 vCPUs (Intel Xeon).", "searches for saddles and their ends with a learned potential, and not DFT, 3 runs (125 atoms): 55 to 161 s each on one shared H100.", "single points of a molecule or a capped cluster in HSE06-D3(BJ), ωB97M-V, r²SCAN+rVV10, in a triple-zeta basis, in PySCF, 3 runs (5 to 23 atoms): 14 to 243 s each on 8 vCPUs (AMD EPYC).", "single points of a molecule or a capped cluster in HSE06-D3(BJ), ωB97M-V, r²SCAN+rVV10, in a triple-zeta basis, in PySCF, 6 runs (23 to 28 atoms): 139 to 208 s each on 16 vCPUs (AMD EPYC)."]}